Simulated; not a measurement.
{"formula": "RbNa2Np2O7", "space_group": "P-1", "property": "electric field gradients and quadrupole couplings", "method": {"name": "r²SCAN+U (U = 1 eV on Np)", "program": "dft", "known_error": "In our tests on 74 crystals, none a known magnet or with a U, 83 quadrupole couplings lay typically 10% from the measured ones, but small ones can be far off, and in four salts with nearly degenerate d orbitals Fe's Mössbauer splittings were mostly 1.6 to 3 times too large."}, "notes": ["The gradients are for atoms at rest. Vzz is the tensor's principal value of largest size. A coupling is the size of eQVzz/h, for the isotope's tabulated quadrupole moment Q (Stone, IAEA, INDC(NDS)-0833, 2021). A site's number counts its element's sites in the structure's order.", "Spin–orbit coupling is left out, which can move the gradients at and beside Np. In our tests it moved some heavy elements' by next to nothing, and Bi's in Bi₂Se₃ by over half.", "The gradients are those of the magnetic state, whose order, uneven filling of the orbitals or slight distortion can give a site a gradient or an asymmetry that the structure's symmetry forbids. Where it makes a site's atoms differ, the largest is given. An NQR line leaves out the hyperfine field of that order, which would split it.", "The remaining notes are on the crystal's structure and ground state.", "The ground state's moments on neptunium are the spins alone, without the orbital moments that spin–orbit coupling brings. The real moments on neptunium, and their order, may be quite different, or they may vanish.", "With spin–orbit coupling a gap in r²SCAN+U is usually too narrow, so it needn't be nearer the real one than the gap without.", "r²SCAN+U can choose the wrong magnetic order, or give one to a crystal that really has none.", "With a U, an order of the f orbitals can distort a crystal far more than it really does."], "caution": "The crystal's structure or ground state is in some doubt; see the notes after the results.", "values": {"sites": {"Rb": {"Vzz_1e21_V_per_m2": -1.67, "asymmetry": 0.08, "isotope": "87Rb", "quadrupole_coupling_size_MHz": 5.39, "highest_NQR_line_MHz": 2.7}, "Na1": {"Vzz_1e21_V_per_m2": 1.07, "asymmetry": 0.08, "Vzz_axis": "at 76° to its shortest bond (to O)", "isotope": "23Na", "quadrupole_coupling_size_MHz": 2.7, "highest_NQR_line_MHz": 1.35}, "Na2": {"Vzz_1e21_V_per_m2": 1.07, "asymmetry": 0.07, "Vzz_axis": "at 76° to its shortest bond (to O)", "isotope": "23Na", "quadrupole_coupling_size_MHz": 2.68, "highest_NQR_line_MHz": 1.34}, "Np1": {"Vzz_1e21_V_per_m2": null}, "Np2": {"Vzz_1e21_V_per_m2": null}, "O1": {"Vzz_1e21_V_per_m2": 1.94, "asymmetry": 0.15, "isotope": "17O", "quadrupole_coupling_size_MHz": 1.2, "highest_NQR_line_MHz": 0.359}, "O2": {"Vzz_1e21_V_per_m2": 3.68, "asymmetry": 0.27, "isotope": "17O", "quadrupole_coupling_size_MHz": 2.28, "highest_NQR_line_MHz": 0.674}, "O3": {"Vzz_1e21_V_per_m2": 3.63, "asymmetry": 0.15, "isotope": "17O", "quadrupole_coupling_size_MHz": 2.24, "highest_NQR_line_MHz": 0.67}, "O4": {"Vzz_1e21_V_per_m2": 4.48, "asymmetry": 0.03, "isotope": "17O", "quadrupole_coupling_size_MHz": 2.77, "highest_NQR_line_MHz": 0.831}, "O5": {"Vzz_1e21_V_per_m2": 3.69, "asymmetry": 0.25, "isotope": "17O", "quadrupole_coupling_size_MHz": 2.28, "highest_NQR_line_MHz": 0.676}, "O6": {"Vzz_1e21_V_per_m2": 3.58, "asymmetry": 0.19, "isotope": "17O", "quadrupole_coupling_size_MHz": 2.22, "highest_NQR_line_MHz": 0.661}, "O7": {"Vzz_1e21_V_per_m2": 2.31, "asymmetry": 0.13, "isotope": "17O", "quadrupole_coupling_size_MHz": 1.43, "highest_NQR_line_MHz": 0.427}}}, "structure": {"cell": {"a": 6.128, "b": 6.133, "c": 10.179, "alpha": 89.78, "beta": 72.71, "gamma": 89.94}, "sites": [["Rb", "2i", 0.2497, 0.2498, 0.0001], ["Na", "2i", 0.2464, 0.0001, 0.4995], ["Na", "2i", 0.2469, 0.4996, 0.4994], ["Np", "2i", 0.1383, 0.7501, 0.2232], ["Np", "2i", 0.3598, 0.7499, 0.7802], ["O", "2i", 0.0353, 0.7501, 0.4282], ["O", "2i", 0.0968, 0.4856, 0.7793], ["O", "2i", 0.099, 0.0116, 0.7798], ["O", "2i", 0.2571, 0.7509, 0.9852], ["O", "2i", 0.3754, 0.9861, 0.2215], ["O", "2i", 0.3776, 0.5117, 0.2222], ["O", "2i", 0.4596, 0.749, 0.5817]], "relaxed_in": "r²SCAN+U (U = 1 eV on Np)", "starting_structure": "a calculated one from the Alexandria database"}, "ground_state": {"method": "r²SCAN+U", "program": "dft", "energy_above_hull_meV_per_atom": 50, "magnetic_order": "antiferromagnetic", "kind_of_order_is_decided_in_this_method": false}, "notes_on_the_results": {"notes": ["In 10²¹ V/m², Vzz comes out as +15.8 (asymmetry 0.17) at Np1 and +13.1 (asymmetry 0.49) at Np2. That isn't given as a value, since the f shell may be partly filled, and this calculation can't be relied on for which of its orbitals are filled.", "The remaining notes are on the crystal's structure and ground state.", "The crystal's structure is within 0.1 Å of space group Cmcm.", "The crystal's relaxation began in space group I4/mmm with 12 atoms in the primitive cell, and didn't keep that symmetry.", "The magnetic order is undecided, since the lowest states are too close to rank with confidence.", "The gap depends on the order: in r²SCAN+U and on the same k-points, another state, with a net moment of 1.0 μB per formula unit, has a gap that is 0.09 eV wider.", "The electrons with a U may settle in several states, and this is the lowest that a search found in this cell."]}, "run_times": {"this_property": ["r²SCAN+U single point with electric field gradients (24 atoms, 96 k-points, spin-polarised): 2.9 min on 16 vCPUs (Intel Xeon)."]}}